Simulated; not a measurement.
{"formula": "K2HgZn2H6", "space_group": "P-1", "property": "electric field gradients and quadrupole couplings", "method": {"name": "r²SCAN", "program": "dft", "known_error": "These runs use's own PAW data, which differ from the ground state's."}, "notes": ["The gradients are for atoms at rest. Vzz is the tensor's principal value of largest size. A coupling is the size of eQVzz/h, for the isotope's tabulated quadrupole moment Q (Stone, IAEA, INDC(NDS)-0833, 2021). A site's number counts its element's sites in the structure's order.", "Spin–orbit coupling is left out, which can move the gradients at and beside Hg. In our tests it moved some heavy elements' by next to nothing, and Bi's in Bi₂Se₃ by over half.", "We haven't compared a gradient at Hg with measurement, so the known error doesn't cover it.", "Our tests had no ²H.", "The remaining notes are on the crystal's structure and ground state.", "The gap in r²SCAN is typically 20 to 30% too narrow, by our tests.", "With spin–orbit coupling a gap in r²SCAN is usually too narrow, so it needn't be nearer the real one than the gap without."], "structure": {"cell": {"a": 5.16, "b": 6.45, "c": 6.972, "alpha": 100.78, "beta": 103.69, "gamma": 106.96}, "sites": [["K", "2i", 0.4395, 0.7022, 0.2588], ["Hg", "1a", 0, 0, 0], ["Zn", "2i", 0.1739, 0.6394, 0.6653], ["H", "2i", 0.1784, 0.4218, 0.4621], ["H", "2i", 0.2054, 0.5369, 0.8576], ["H", "2i", 0.3809, 0.8659, 0.6492]], "relaxed_in": "r²SCAN", "starting_structure": "a calculated one from the Alexandria database"}, "values": {"sites": {"K": {"Vzz_1e21_V_per_m2": 0.9, "asymmetry": 0.63, "isotope": "39K", "quadrupole_coupling_size_MHz": 1.31, "highest_NQR_line_MHz": 0.699}, "Hg": {"Vzz_1e21_V_per_m2": 5.92, "asymmetry": 0.43, "Vzz_axis": "at 78° to the line to its nearest atom, an H", "isotope": "201Hg", "quadrupole_coupling_size_MHz": 55.4, "highest_NQR_line_MHz": 28.5}, "Zn": {"Vzz_1e21_V_per_m2": 11.5, "asymmetry": 0.79, "isotope": "67Zn", "quadrupole_coupling_size_MHz": 33.9, "highest_NQR_line_MHz": 9.29}, "H1": {"Vzz_1e21_V_per_m2": -0.43, "asymmetry": 0.75, "isotope": "2H", "quadrupole_coupling_size_MHz": 0.029, "highest_NQR_line_MHz": 0.028}, "H2": {"Vzz_1e21_V_per_m2": 0.85, "asymmetry": 0.04, "isotope": "2H", "quadrupole_coupling_size_MHz": 0.058, "highest_NQR_line_MHz": 0.044}, "H3": {"Vzz_1e21_V_per_m2": 0.96, "asymmetry": 0.11, "isotope": "2H", "quadrupole_coupling_size_MHz": 0.067, "highest_NQR_line_MHz": 0.052}}}, "ground_state": {"method": "r²SCAN", "program": "dft", "energy_above_hull_meV_per_atom": 47, "magnetic_order": "none"}, "run_times": {"this_property": ["r²SCAN single point with electric field gradients (11 atoms, 210 k-points): 21 s on 4 vCPUs (Intel Xeon)."]}}